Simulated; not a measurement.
{"formula": "Y5Nb2O12", "space_group": "C2/m", "property": "altermagnetism and spin splitting", "method": {"name": "r²SCAN", "program": "dft", "known_error": "Its classing of a given order agreed with a second analysis for all 137 antiferromagnets in our tests, so it is as sure as the calculated order and structure."}, "notes": ["The remaining notes are on the crystal's structure and ground state.", "r²SCAN can choose the wrong magnetic order, or give one to a crystal that really has none."], "caution": "The crystal's structure or ground state is in some doubt; see the notes after the results.", "values": {"is_altermagnet": false, "largest_spin_moment_within_a_sphere_μB": 0.18}, "structure": {"cell": {"a": 12.321, "b": 5.88, "c": 7.391, "beta": 107.57}, "sites": [["Y", "2a", 0, 0, 0], ["Y", "4i", 0.3021, 0, 0.1372], ["Y", "4i", 0.3095, 0, 0.6753], ["Nb", "4h", 0, 0.2368, 0.5], ["O", "4i", 0.0008, 0, 0.3043], ["O", "4i", 0.4993, 0, 0.6903], ["O", "8j", 0.1541, 0.2509, 0.074], ["O", "8j", 0.1652, 0.2652, 0.5846]], "relaxed_in": "r²SCAN", "starting_structure": "a calculated one from the Alexandria database"}, "ground_state": {"method": "r²SCAN", "program": "dft", "energy_above_hull_meV_per_atom": 17, "magnetic_order": "antiferromagnetic"}, "notes_on_the_results": {"notes": ["In the calculated order, spins are parallel out to 2.79 Å, and opposed in all of the Nb–Nb pairs at 3.09 Å. The real crystal's pattern can be another.", "It isn't an altermagnet, since a translation takes one spin's atoms to the other's, which makes the two spins' bands the same at every k-point. None of the orders that were searched is one.", "The remaining notes are on the crystal's structure and ground state.", "Where a spin is spread over several atoms, as here, the gap in r²SCAN was typically about half of HSE06's in our tests."]}}